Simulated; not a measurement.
{"formula": "CsSbH2Cl8", "space_group": "P-1", "property": "point defect", "of": {"defect": "Ba on Cs's site"}, "method": {"name": "r²SCAN+rVV10 supercell at one k-point, searched from several starting structures in PBEsol, corrected for its size, and set against HSE06's band edges", "program": "VASP 6.6.1, with our DFT code for the band edges and the permittivity, and pydefect 0.10.1 for the correction"}, "notes": ["Charges from +1 to −1 were calculated, in a supercell of 48 atoms whose images lie 10.8 Å apart. There, at one mean-value k-point, away from Γ, VASP relaxed eleven defect structures with PBEsol, and then, with r²SCAN+rVV10, the best at each charge that the defect held. A relaxation stops, often at its first step in the second functional, once it is predicted to gain under 4 meV more in the first or 8 meV in the second, and that gain is counted. One that runs out of steps may have up to 50 meV left. The size correction (after Kumagai and Oba) uses a static permittivity of 4.1 to 5.5 by axis.", "The remaining notes are on the crystal's structure and ground state.", "The gap of a halide in r²SCAN+rVV10 is typically 25 to 35% too narrow, by our tests."], "caution": "Some of these results are doubtful; see the notes after them.", "structure": {"cell": {"a": 6.291, "b": 6.366, "c": 8.009, "alpha": 75.46, "beta": 82.4, "gamma": 81.78}, "sites": [["Cs", "1a", 0, 0, 0], ["Sb", "1g", 0, 0.5, 0.5], ["H", "2i", 0.3918, 0.1917, 0.2722], ["Cl", "2i", 0.1089, 0.5453, 0.7629], ["Cl", "2i", 0.2154, 0.1492, 0.5417], ["Cl", "2i", 0.3016, 0.6706, 0.3413], ["Cl", "2i", 0.4527, 0.2182, 0.1073]], "relaxed_in": "r²SCAN+rVV10", "starting_structure": "a calculated one from the Alexandria database"}, "values": {"host_band_gap_eV": 3.4, "stable_charges": [1, 0], "further_charges_may_be_stable": true, "transition_levels": [{"charges": "+1/0", "above_valence_band_eV": null, "below_conduction_band_eV": null}], "formation_energy_with_fermi_level_at_valence_band_top_eV": {"+1": -1.67, "0": null, "-1": 3.71}, "formation_energy_with_fermi_level_in_mid_gap_eV": 0.02, "growth_for_these_energies": {"chemical_potentials_from_elements_at_0_K_eV": {"Ba": -7.98, "Cs": -5.1}, "in_equilibrium_with": ["the phases into which the crystal would decompose, in its place", "H₂ gas at 1000 K and 1 bar", "solid HCl from the Materials Project", "solid CsSbCl₆ from the Materials Project", "solid BaCl₂ from the Materials Project", "solid SbCl₃ from the Materials Project"]}, "unpaired_electrons": {"+1": 0, "0": 1}}, "ground_state": {"method": "r²SCAN+rVV10", "program": "our DFT code", "energy_above_hull_meV_per_atom": 10, "magnetic_order": "none"}, "notes_on_the_results": {"notes": ["Aligned by the mean electrostatic potential, HSE06's valence-band top lies 0.62 eV below r²SCAN+rVV10's, and its conduction-band bottom 0.31 eV above r²SCAN+rVV10's, whose gap is 2.46 eV with the supercell's settings. These values leave out spin–orbit coupling, which hardly changes the ground state's gap. Unless it is said below, a deep level stays put while those edges move, so its depth changes by that edge's shift.", "It isn't known whether the defect can turn negative.", "At a charge of +1, it has 12 Cl at 3.38 to 3.86 Å and 4 H at 3.81 to 4.22 Å, where Cs had 12 Cl at 3.58 to 3.78 Å and 4 H at 3.99 to 4.32 Å. At a charge of 0 the defect has the localised electron. 28% of its orbital is on one Sb, with 68% in all on six Cl nearby. The Sb's 6 bonds to Cl, of 2.36 to 2.43 Å, lengthen by between 0.10 and 0.16 Å. Farther out, one Ba at 4.30 Å moves most, by 0.28 Å.", "At a charge of −1 it or the atoms near it can rearrange, but the best such structure that was found misses being stable by 0.19 eV where it comes nearest: it has 9 Cl at 3.07 to 3.67 Å and 3 H at 3.65 to 4.20 Å, where Cs had 12 Cl at 3.58 to 3.78 Å and 4 H at 3.99 to 4.32 Å (of which 1 H is now 4.53 Å away and 3 Cl are now 3.95 to 4.24 Å away), and lies 0.6 Å off the site.", "By these energies the crystal can't form from Cl₂ and H₂ at 1000 K and 1 bar (−1.20 eV for Cl and −0.71 eV for H), so, of the growths that its competing phases allow, the one that needs the least of those gases is taken, whether or not it is the best. These energies put the crystal 10 meV per atom above its competing phases of other formulas, which is within the functional's error, so it is taken as level with them, which narrows the chemical potentials' range or fixes them.", "The following capture's numbers are only for information, and aren't settled, since the energy of one of its two charges isn't. At a charge of 0 the defect can capture a hole from the valence-band top, which frees 1.79 eV. The atoms then move, by 4.8 amu^½ Å in mass-weighted distance, and give 0.87 eV to phonons, so the emission peaks at 0.92 eV. Of that relaxation, 0.25 eV is the correction for the cell's size, mostly for the ions' polarisation beyond it. The motion and its forces are only those within the cell. By the forces that set off that motion, the phonons' mean energy is 37 meV, and so the Huang–Rhys factor is 24. That makes the band 0.42 eV wide at half its height in the cold, and 0.54 eV at 300 K. The two states' parabolas cross 0.24 eV up, which is the classical barrier to capture without light. Any error in HSE06's gap passes into these energies.", "At a charge of 0 the electron is loosely trapped. In our tests such ones came out up to 1.1 eV deeper than in HSE06, so that charge's energy and levels aren't settled.", "These numbers aren't settled, and are only for information. With the Fermi level at the valence-band top, the formation energy came out at 0.12 eV at a charge of 0. A localised carrier's energy is from an orbital of the distorted cell without it, and moves with its band edge from r²SCAN to HSE06. Counted from the valence-band top, the runs put the level (+1/0) at 1.79 eV.", "With the Fermi level less than 1.67 eV above the valence-band top its energy is below zero, so it would form until it had pushed the Fermi level back.", "Only the nearest neighbours are listed, so longer bonds may be left out. HSE06 often makes so wide a gap too narrow, by a few tenths of an eV or, in the widest, by over 2 eV, so levels may lie further from one edge or both than is given, and one just inside the true gap may be missed. The edges' error also passes into the formation energies of charged states, and of those with a shallow or localised carrier."], "on_the_method": {"known_error": "Twenty donors' levels were 0.15 eV from measured ones on average, but the seven deeper than 0.1 eV were 0.4 off and the worst 1.4; formation energies were 0.5 eV off for Schottky and Frenkel pairs, nearly all in halides, and a like calculation of neutral oxygen vacancies was 0.8 eV off."}}, "run_times": {"this_property": ["Our DFT code, r²SCAN single point (12 atoms, 45 k-points): 7 s on 4 vCPUs (AMD EPYC).", "Our DFT code, r²SCAN single point (12 atoms, 144 k-points): 7 s on 16 vCPUs (AMD EPYC).", "Our DFT code, r²SCAN single point with band energies, 2 runs (12 atoms, 45 k-points): 6 s (bands at 145 k-points) and 8 s (bands at 67 k-points) on 16 vCPUs.", "Our DFT code, r²SCAN single point with band energies, 2 runs (12 atoms): 24 s (45 k-points, bands at 30 k-points) and 31 s (75 k-points, bands at 4 k-points) on 4 vCPUs (Intel Xeon).", "Our DFT code, HSE06 single point with band energies (12 atoms, 45 k-points, bands at 6 k-points): 2.8 min on 16 vCPUs (Intel Xeon).", "Our DFT code, r²SCAN DFPT Γ-point phonons, permittivity and Born charges with their ground state (12 atoms, 60 k-points, further k-points of its own for the field's response): 40 s on 16 vCPUs (AMD EPYC).", "pydefect, finite-size charge corrections, 14 runs: 2 to 3 s each on 4 vCPUs (AMD EPYC), summing to 39 s.", "Its runs, timed or not, include those on the perfect crystal, and any on an element, but not those behind its hull of competing phases."]}}